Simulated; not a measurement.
{"formula": "TlTi2F7", "space_group": "Cmmm", "property": "electric field gradients and quadrupole couplings", "method": {"name": "r²SCAN+U (U = 1.4 eV on Ti)", "program": "dft", "known_error": "In our tests on 74 crystals, none a known magnet or with a U, 83 quadrupole couplings lay typically 10% from the measured ones, but small ones can be far off, and in four salts with nearly degenerate d orbitals Fe's Mössbauer splittings were mostly 1.6 to 3 times too large."}, "notes": ["The gradients are for atoms at rest. Vzz is the tensor's principal value of largest size. A coupling is the size of eQVzz/h, for the isotope's tabulated quadrupole moment Q (Stone, IAEA, INDC(NDS)-0833, 2021). A site's number counts its element's sites in the structure's order.", "Spin–orbit coupling is left out, which can move the gradients at and beside Tl. In our tests it moved some heavy elements' by next to nothing, and Bi's in Bi₂Se₃ by over half.", "We haven't compared a gradient at Tl with measurement, so the known error doesn't cover it.", "The gradients are those of the magnetic state, whose order, uneven filling of the orbitals or slight distortion can give a site a gradient or an asymmetry that the structure's symmetry forbids. Where it makes a site's atoms differ, the largest is given. An NQR line leaves out the hyperfine field of that order, which would split it.", "The remaining notes are on the crystal's structure and ground state.", "In our tests on five chlorides and bromides, the gap in r²SCAN with a U was up to 1.5 eV too narrow. We have tested no fluoride, whose gap may be several eV too narrow.", "r²SCAN+U can choose the wrong magnetic order, or give one to a crystal that really has none.", "A U can give moments to a compound with one d electron that really has none, as it does the metal SrVO₃, and VO₂, whose ions really pair."], "caution": "Some of these results are doubtful; see the notes after them.", "values": {"sites": {"Tl": {"Vzz_1e21_V_per_m2": -6.13, "asymmetry": 0.87}, "Ti": {"Vzz_1e21_V_per_m2": 7.28, "asymmetry": 0.1, "Vzz_axis": "along a", "isotope": "49Ti", "quadrupole_coupling_size_MHz": 43.5, "highest_NQR_line_MHz": 9.31}, "F1": {"Vzz_1e21_V_per_m2": 10.7, "asymmetry": 0.07}, "F2": {"Vzz_1e21_V_per_m2": 8.63, "asymmetry": 0.41}, "F3": {"Vzz_1e21_V_per_m2": 4.6, "asymmetry": 0.19}}}, "structure": {"cell": {"a": 6.331, "b": 10.829, "c": 4.022}, "sites": [["Tl", "2a", 0, 0, 0], ["Ti", "4j", 0, 0.3115, 0.5], ["F", "2c", 0.5, 0, 0.5], ["F", "4i", 0, 0.3052, 0], ["F", "8q", 0.1931, 0.1491, 0.5]], "relaxed_in": "r²SCAN+U (U = 1.4 eV on Ti)", "starting_structure": "a calculated one from the Alexandria database"}, "ground_state": {"method": "r²SCAN+U", "program": "dft", "energy_above_hull_meV_per_atom": 16, "magnetic_order": "antiferromagnetic"}, "notes_on_the_results": {"notes": ["Where the asymmetry is near 1, Vzz's sign and axis say little.", "The remaining notes are on the crystal's structure and ground state.", "The electrons with a U may settle in several states, and this is the lowest that a search found in this cell."]}, "run_times": {"this_property": ["r²SCAN+U single point with electric field gradients (20 atoms, 144 k-points, spin-polarised): 22 s on 16 vCPUs (Intel Xeon)."]}}